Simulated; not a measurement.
{"formula": "Ag3IrF6", "space_group": "P2_1/c", "property": "relaxed structure and formation energy", "method": {"name": "r²SCAN", "program": "dft", "known_error": "On oxides and halides in our tests, it missed measured formation enthalpies by 0.07 eV per atom and volumes by 1% on average. Its competing phases and elements may have used any of our builds. Put on one zero, their energies agreed within 0.13 meV per atom in nine of ten, but about one magnetic run in fifty ended in another state."}, "notes": ["The values with spin–orbit coupling rest on a further run, with no atom moved. All the others leave it out.", "The hull is built from a list of measured and predicted phases of these elements, in the same method. Most of those were relaxed by a learned potential and then loosely by DFT, which in a few left the potential's cell as it was.", "In our tests the cohesive energies of 22 transition metals missed by 0.4 eV per atom on average, and a compound carries its elements' errors in proportion.", "A label such as Ag1 counts that element's sites, in the structure's order.", "The formation energy is relative to fcc Ag, fcc Ir and F₂ molecules.", "Our list of phases has no other structure of this formula, so none was compared.", "Its two gaps alone don't show whether spin–orbit coupling has inverted the bands.", "r²SCAN puts Cu's and Ag's filled d levels too high, so such a compound's gap is typically 1 to 2 eV too narrow, and can close.", "With spin–orbit coupling a gap in r²SCAN is usually too narrow, unless the bands are inverted, so it needn't be nearer the real one than the gap without."], "caution": "Some of these results are doubtful; see the notes after them.", "structure": {"cell": {"a": 5.814, "b": 6.18, "c": 9.292, "beta": 121.28}, "sites": [["Ag", "2a", 0, 0, 0], ["Ag", "4e", 0.2051, 0.0749, 0.7459], ["Ir", "2d", 0.5, 0, 0.5], ["F", "4e", 0.165, 0.1617, 0.4493], ["F", "4e", 0.2568, 0.7389, 0.4172], ["F", "4e", 0.4104, 0.062, 0.2634]], "relaxed_in": "r²SCAN", "before_relaxation": {"source": "a calculated one from the Alexandria database", "space_group": "P2_1/c", "cell": {"a": 6.1, "b": 5.959, "c": 10.177, "beta": 123.88}, "sites": [["Ag", "2a", 0, 0, 0], ["Ag", "4e", 0.2124, 0.0716, 0.7356], ["Ir", "2d", 0.5, 0, 0.5], ["F", "4e", 0.1657, 0.1725, 0.4366], ["F", "4e", 0.2572, 0.7275, 0.4215], ["F", "4e", 0.4158, 0.0431, 0.2777]]}}, "values": {"formation_energy_eV_per_atom": -1.345, "energy_above_hull_meV_per_atom": 13, "cohesive_energy_eV_per_atom": 3.45, "band_gap_eV": 0.56, "gap_is_direct": true, "least_direct_gap_eV": 0.56, "density_g_per_cm3": 7.33, "volume_Å3_per_atom": 14.27, "magnetic_order": "none", "formation_energy_with_spin_orbit_eV_per_atom": -1.354, "band_gap_with_spin_orbit_eV": 0.26, "least_direct_gap_with_spin_orbit_eV": 0.26, "dimensions_of_bonding": 3, "is_polar": false, "nearest_neighbours_Å": {"Ir–F": 2.02, "Ag–F": 2.4}, "neighbours": {"Ag1": "6 F (2 at 2.40, 2 at 2.45 and 2 at 2.49 Å) and 4 Ag (2 at 3.18 and 2 at 3.27 Å) [AgF₆ octahedron, angles 77 to 103°]", "Ag2": "7 F at 2.43 to 2.70 Å and 2 Ag at 3.18 and 3.27 Å [1 more F at 3.23 Å]", "Ir": "6 F at 2.02 Å [IrF₆ octahedron, angles 85 to 95°]", "F1": "1 Ir at 2.02 Å and 4 Ag (2 at 2.45, 1 at 2.60 and 1 at 2.70 Å)", "F2": "1 Ir at 2.02 Å and 3 Ag (1 at 2.43, 1 at 2.49 and 1 at 2.57 Å)", "F3": "1 Ir at 2.02 Å and 3 Ag (1 at 2.40, 1 at 2.43 and 1 at 2.51 Å)"}, "shortest_distances_of_other_pairs_Å": {"Ag–Ir": 3.35}, "lowest_mixture_of_other_formulas": [{"formula": "Ag2IrF6", "space_group": "P4_2/mnm", "share_of_atoms": 0.81, "formation_energy_eV_per_atom": -1.488, "structure_is_from": "OQMD"}, {"formula": "Ag2F", "space_group": "P-3m1", "share_of_atoms": 0.18, "formation_energy_eV_per_atom": -0.847, "structure_is_from": "the Materials Project"}, {"formula": "Ir", "share_of_atoms": 0.01}], "energy_above_that_mixture_meV_per_atom": 13}, "notes_on_the_results": {"notes": ["DFT reaches this structure both by itself and after a learned potential has taken the relaxation's first steps. No distortion of lower symmetry was looked for, except any that an order of spins or orbitals brings, so the crystal may be unstable against one.", "With a gap as narrow as this crystal's, r²SCAN can put the wrong valley lowest, as it does in Ge.", "Through its 6 F, Ag1 shares faces with 2 Ag, edges with 2 Ag, and corners with 4 Ag (Ag–F–Ag 111 to 112°) and 6 Ir. Through its 7 F, Ag2 shares a face with 1 Ag, edges with 4 Ag and 3 Ir, and corners with 6 Ag and 1 Ir. Through its 6 F, Ir shares edges with 6 Ag, and corners with 8 Ag.", "No lower state came from starting with parallel or opposed spins.", "The band gap is direct, at Γ."]}, "run_times": {"relaxation_and_ground_state": ["The learned potential PET-MAD, first guess at the structure, which DFT may not use (20 atoms): 18 s on 4 vCPUs (AMD EPYC).", "r²SCAN single point, 4 runs (20 atoms): from 10 s (40 k-points) to 25 s (36 k-points, spin-polarised) on 4 vCPUs (AMD EPYC), summing to 70 s.", "r²SCAN single point, 5 runs (20 atoms): from 9 s (126 k-points) to 19 s (72 k-points, spin-polarised, light settings) on 16 vCPUs (AMD EPYC), summing to 66 s.", "r²SCAN relaxation, 3 runs (20 atoms): from 12 s (36 k-points, 6 steps) to 23 s (72 k-points, 10 steps) on 16 vCPUs (AMD EPYC), summing to 52 s.", "r²SCAN single point with band energies, 2 runs (20 atoms, 90 k-points): 8 s (bands at 5 k-points) and 21 s (bands at 160 k-points) on 16 vCPUs (AMD EPYC).", "r²SCAN+SOC single point with band energies, 2 runs (20 atoms, 40 k-points): 24 s (with a search for the band edges over many further k-points) and 30 s (bands at 12 k-points) on 16 vCPUs.", "Together these used 59 vCPU-minutes."]}}